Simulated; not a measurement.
{"formula": "Ta2RhAu", "space_group": "I4/mmm", "property": "plasma frequency and Fermi velocity", "method": {"name": "r²SCAN", "program": "The DFT code and BoltzTraP2 26.3.1", "known_error": "In our tests on 28 metals, its plasma frequencies missed the measured ones by 13% in the median and were mostly too high, most of all in the magnets Fe and FeSn, at 1.7 and 2.6 times the measured."}, "notes": ["BoltzTraP2 interpolated the bands from 278 irreducible k-points. The sums over the Fermi surface are at 300 K, without spin–orbit coupling. The plasma frequency is Drude's, unscreened. All electrons are taken to have one mean free path λ, which isn't calculated. Correlations that make electrons heavier are left out."], "structure": {"cell": {"a": 3.974, "c": 8.243}, "sites": [["Ta", "4d", 0, 0.5, 0.25], ["Rh", "2a", 0, 0, 0], ["Au", "2b", 0, 0, 0.5]], "relaxed_in": "r²SCAN", "starting_structure": "a calculated one from the Alexandria database"}, "values": {"plasma_frequency_eV": 5.94, "rms_fermi_velocity_1e5_m_per_s": 6.16, "resistivity_times_mean_free_path_1e-16_ohm_m2": 9.14, "lowest_plasma_frequency_eV": 5.92, "highest_plasma_frequency_eV": 5.98, "resistivity_times_mean_free_path_along_best_axis_1e-16_ohm_m2": 9.11, "resistivity_times_mean_free_path_along_worst_axis_1e-16_ohm_m2": 9.15}, "ground_state": {"method": "r²SCAN", "program": "dft", "energy_above_hull_meV_per_atom": 66, "magnetic_order": "none"}, "notes_on_the_results": {"notes": ["The plasma frequency is 5.92 eV in the ab plane and 5.98 along c, with a root mean square of 5.94. On their own k-mesh, these sums have 0.58 states per eV and atom at the Fermi level.", "The resistivity times λ is 9.15 × 10⁻¹⁶ Ω m² in the ab plane and 9.11 along c, with a harmonic mean of 9.14."]}, "run_times": {"this_property": ["r²SCAN single point with band energies, 3 runs (4 atoms, 800 k-points): from 12 s (bands at 114 k-points) to 24 s (bands at 320 k-points) on 4 vCPUs (Intel Xeon), summing to 51 s.", "BoltzTraP2, band interpolation and Boltzmann transport, 2 runs (4 atoms, 4 bands): 9 s (278 irreducible k-points) and 10 s (114 irreducible k-points) on 4 vCPUs (AMD EPYC).", "Together these used 4.7 vCPU-minutes."]}}